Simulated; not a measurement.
{"formula": "Y4AuPTe2", "space_group": "P2/m", "property": "Mössbauer parameters", "of": {"nucleus": "197Au"}, "method": {"name": "r²SCAN+rVV10", "program": "dft", "known_error": "Those of linear gold(I) were 11 to 38% too small, and those of square-planar gold(III) up to 1.9 mm/s off, most of all where the measured one is near zero."}, "notes": ["Spin–orbit coupling is left out, which can move the gradients at and beside Au and Te. In our tests it moved some heavy elements' by next to nothing, and Bi's in Bi₂Se₃ by over half.", "The line was fitted to shifts from −1.47 to +2.45 mm/s, so one outside that range may be further off."], "structure": {"cell": {"a": 7.376, "b": 4.123, "c": 7.39, "beta": 108.48}, "sites": [["Y", "2m", 0.2174, 0, 0.7306], ["Y", "2n", 0.2202, 0.5, 0.2466], ["Au", "1a", 0, 0, 0], ["P", "1f", 0, 0.5, 0.5], ["Te", "1e", 0.5, 0.5, 0], ["Te", "1g", 0.5, 0, 0.5]], "relaxed_in": "r²SCAN+rVV10", "starting_structure": "a calculated one from the Alexandria database"}, "values": {"sites": {"Au": {"isomer_shift_mm_per_s": null, "quadrupole_splitting_mm_per_s": -2.68, "Vzz_1e21_V_per_m2": -25.0, "asymmetry": 0.25, "Vzz_axis": "along c"}}}, "ground_state": {"method": "r²SCAN+rVV10", "program": "dft", "energy_above_hull_meV_per_atom": 73, "magnetic_order": "none"}, "notes_on_the_results": {"notes": ["The parameters are for atoms at rest. Velocities are for the γ ray of 77.3 keV. The splitting has the sign of eQVzz, for the ground level's tabulated quadrupole moment Q of +547 mb (Stone, IAEA, INDC(NDS)-0833, 2021).", "At Au the isomer shift comes out as +8.37 mm/s.", "By Löwdin's projections in the DFT code, Au's d orbitals hold 9.55 electrons, and dxy + dx²−y² − (dxz + dyz)/2 − dz² is +0.02, with z along the axis of Vzz. These counts move charge from anions to cations, so they compare only between sites with like neighbours, and to about 0.03 electron. A positive imbalance makes Vzz more positive, but uneven p orbitals, which aren't counted, often outweigh it.", "The isomer shift is against a source in Pt, from the density at the nucleus by a straight line that is fitted to the measured shifts of 12 sites. It misses those by nearly a fifth of their range, so the shift isn't given as a value."]}, "run_times": {"this_property": ["r²SCAN+rVV10 single point with electric field gradients (8 atoms, 1,760 k-points): 39 s on 16 vCPUs (Intel Xeon).", "r²SCAN+rVV10 single point with electric field gradients on a coarser k-mesh as a check (8 atoms, 864 k-points): 2.7 min on 4 vCPUs (Intel Xeon).", "r²SCAN+rVV10 single point (8 atoms, 420 k-points): 26 s on 16 vCPUs (Intel Xeon).", "Together these used 28 vCPU-minutes."]}}